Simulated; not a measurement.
{"formula": "VW3Mo2", "space_group": "Cmmm", "property": "optical response and colour of a metal", "method": {"name": "r²SCAN", "program": "dft", "known_error": "In our tests on 21 metals, its reflectance near 633 nm missed the measured one by 4 percentage points in the median, but by 19 to 28 in copper, TiN and AuAl₂, and in an earlier test by 38 in VN."}, "notes": ["The spectrum is that of independent particles, without local fields or spin–orbit coupling. The free electrons' damping isn't calculated, but taken as 0.1 eV. The transitions between bands are smeared by 0.1 eV, and their lifetimes, which would smooth peaks and dips, are left out.", "A reflectance is a flat surface's at normal incidence, and the colour is that of its mirror reflection in daylight. They and ε are means over polarisations. The film is free-standing and has that mean ε, and the sunlight is AM1.5G. The sphere is far smaller than the wavelength, and a value for a range is a mean over photon energy.", "The lowest plasmon is taken as the first energy at which ε₁ rises through zero with an ε₂ under 2, or under 5 if that zero is sharp. The strongest peak of energy loss can lie far higher. Over 8 eV ε₁ often grazes zero, so the plasmon can be many eV wide, and another zero could have counted. Its energy hasn't been tested against measurement."], "structure": {"cell": {"a": 4.442, "b": 9.402, "c": 8.84}, "sites": [["V", "4i", 0, 0.1659, 0], ["W", "4k", 0, 0, 0.2473], ["W", "8n", 0, 0.3325, 0.2459], ["Mo", "2b", 0.5, 0, 0], ["Mo", "2c", 0.5, 0, 0.5], ["Mo", "4j", 0, 0.1665, 0.5]], "relaxed_in": "r²SCAN", "starting_structure": "a calculated one from the Alexandria database"}, "values": {"unscreened_plasma_energy_of_free_electrons_eV": 6.62, "least_unscreened_plasma_energy_over_polarisations_eV": 6.52, "polarisation_of_plasmon_and_onset": "none, as they are those of the mean ε", "lowest_plasmon_eV": 10.84, "interband_onset_eV": null, "reflectance_percent": {"450 nm": 56, "550 nm": 56, "633 nm": 59, "650 nm": 60}, "permittivity_at_633_nm": {"ε1": -1.1, "ε2": 27}, "interband_ε2": {"0.5 eV": 36, "0.75 eV": 31, "1 eV": 37, "1.25 eV": 34, "1.5 eV": 32, "2 eV": 26, "3 eV": 20, "5 eV": 23}, "plasmonic_quality_−ε1/ε2_at_633_nm": 0.04, "colour_CIELAB": {"L*": 80, "a*": 1, "b*": 1, "C*": 2}, "sunlight_absorbed_by_an_opaque_piece_percent": 36, "daylight_through_a_10_nm_film_percent": 17, "width_of_hyperbolic_range_eV": 0.0, "absorption_of_a_small_sphere_in_water_um2_per_um3": {"400 to 700 nm": 11, "700 to 1350 nm": 4.1}, "mean_interband_ε2_from_800_to_2500_nm": 33}, "ground_state": {"method": "r²SCAN", "program": "dft", "energy_above_hull_meV_per_atom": 19, "magnetic_order": "none"}, "notes_on_the_results": {"notes": ["The free electrons' plasma energy is 6.62 eV (6.5 along a, 6.7 along b and 6.7 along c). The mean ε₁ first rises through zero at 2.06 eV, but with an ε₂ of 26 that is too damped to count as a plasmon. The lowest zero that is sharp, or has little loss, is the plasmon at 10.84 eV.", "Up to 8 eV, the mean ε₂ of the transitions between bands has a local peak of 25 at 4.6 eV. It is already over 1 at 0.3 eV, the lowest energy that is looked at, so no onset is given. A clear window, in which it stays under 1 just above the plasmon, is looked for only where the plasmon lies under 5 eV.", "The absorption of a small sphere of it in water has no strong, clear peak between 0.5 and 5 eV, but rises to 23 μm² per μm³ by 5 eV. The sphere's plasmon needs ε₁ near −3.5 and a small ε₂.", "From 2.71 eV to 3.12 eV, ε₁ is negative for one polarisation and positive for another, and that is the widest of several such stretches. But to count as hyperbolic it has to be larger in size than ε₂ in both, and no such range is 0.05 eV wide. Within that stretch it comes nearest at 2.92 eV, where ε is −1.3 + 22i along a, −0.09 + 22i along b and 1.6 + 21i along c."]}, "run_times": {"this_property": ["r²SCAN single point with independent-particle optics (12 atoms, 400 k-points, 200-point k-mesh for the optics, 203 bands, k·p interpolation between the k-points): 2.3 min on 4 vCPUs (AMD EPYC)."]}}